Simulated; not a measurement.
{"material": "amorphous SiO₂/largely crystalline HfO₂ with an oxide layer of 75% In and 25% Sr", "family": "dipole layers between amorphous silica and largely crystalline hafnia", "design": {"dopant": "In", "codopant": "Sr", "share": 25}, "added_cations_1e14_per_cm2": {"In": 5.44, "Sr": 1.81}, "method": "Learned potentials made this structure. NEP89 quenched the two films, and PET-MAD relaxed them, and then, with every mass set to 25 u, melted the middle of the stack at 5000 K, held it at 3200 K for 4.5 ps, cooled it to 1400 K in 9 ps and then to 100 K, and relaxed it. r²SCAN at 500 eV (PAW, Γ point, dipole correction) then relaxed it for up to 12 steps, towards 0.12 eV/Å. Atoms tagged 0 stayed where the potentials put them, and those tagged 2 moved as one body. The undoped stacks' and crystalline oxides' values were calculated beforehand in the DFT code, with the same PAW files. A threshold shift is the vacuum step of a blank, which is the same stack with a layer of HfO₂, less this stack's.", "check_against_measurements": "This method missed its check: for six elements, differences between mean shifts were 0.32 V off, where 0.25 was allowed and predicting no change gives 0.44. That supports a large change's direction, and not its size. The other quantities are unchecked. No measured shift was compared for In. Measured with Sr alone, in other stacks: the most negative of five caps of unknown dose (Kirsch et al., Applied Physics Letters, 2008), whose shifts were 0.25 to 0.6 V in size (Sivasubramani et al., VLSI Symposium 2007).", "limits": "There is no silicon channel, gate metal or fixed charge, and the layer was put at the interface by hand. The potentials have no explicit long-range electrostatics. PET-MAD's energies favour large dipoles more than r²SCAN's do, so it probably exaggerates differences between layers. The slab's free faces can set its gap. The melt's height is fixed by an assumed volume for each oxide, which the added thickness mostly repeats.", "note": "This is one small glass. Its step scatters from glass to glass by 0.6 to 1.2 V, depending on the layer, so only the mean of many is a prediction. A state's shares are as the DFT code divides it among the atoms, and another division would give other shares.", "zero_of_the_shifts": "The blank only adds HfO₂ to HfO₂, which should shift nothing, yet its vacuum step lies 0.26 ± 0.05 V from that of the stack with no layer, for an unknown cause. So the zero of these shifts is unsure by about that much, and those from the blank were mostly more negative than the measured ones.", "threshold_shift_of_all_cells_V": {"mean": -0.549, "standard_error": 0.076, "cells": 127, "mean_from_the_stack_with_no_layer": -0.278}, "r2SCAN": {"vacuum_step_hafnia_less_silica_eV": 0.805, "slab_gap_eV": 2.085, "highest_filled_state_shares": {"O": 0.96, "Si": 0.0, "Hf": 0.04, "In": 0.0, "Sr": 0.0}, "lowest_empty_state_shares": {"O": 0.6, "Si": 0.06, "Hf": 0.04, "In": 0.3, "Sr": 0.01}, "threshold_shift_V": -2.33, "largest_force_left_eV_per_angstrom": 0.092, "dopants": {"In": {"effective_coordination_number": 4.48, "oxygen_bond_angstrom": 2.101, "share_of_its_oxygens_on_Si": 0.58, "share_of_its_oxygens_on_Hf": 0.54}, "Sr": {"effective_coordination_number": 6.19, "oxygen_bond_angstrom": 2.563, "share_of_its_oxygens_on_Si": 0.15, "share_of_its_oxygens_on_Hf": 0.85}}, "Si_O_Si_bridges": 38, "oxygens_on_one_Si": 20, "O_O_bonds": 0}, "structure_from_the_learned_potentials": {"cell_angstrom": [10.5, 10.5, 29.0], "elements": "O Si Si O O O Si O O O O Si O Si Si O Si Si O O O Si Si O O O O O O O O O Si O O O Si Si O O O Si O O O O Si O Si O Si O O O O Si O O Si Si O O Si Si O O Si O Si O O O Hf O O Hf O O Hf O O O Hf Hf Hf O O Hf O O Hf O O Hf O O O Hf O O O O O O Hf Hf O O O O O O O O O O O Hf Hf O O O O O O Hf Hf O O Hf O O Hf Hf Hf O O O O Hf O Hf Hf Hf O O O O O O In In Sr Sr In O O O In In O In O", "tags": "1101111001111010111110111011011110010100000000110000011001111100100100001221221122211221221112221111111221112112122212211121221222112222211112211111111111111111111", "positions_angstrom": [[1.432, 2.361, 9.426], [1.808, 8.094, 9.356], [0.545, 3.571, 8.798], [0.797, 2.808, 11.9], [10.331, 4.348, 10.042], [6.543, 2.018, 12.107], [10.412, 0.435, 14.828], [4.433, 6.752, 5.211], [5.133, 9.379, 5.707], [4.928, 7.517, 11.373], [4.838, 5.527, 9.471], [10.437, 4.179, 11.676], [6.686, 10.13, 13.542], [8.955, 9.348, 6.848], [6.254, 5.857, 14.577], [5.259, 4.156, 5.267], [1.545, 6.109, 13.44], [9.41, 7.849, 10.589], [1.752, 7.676, 13.269], [5.087, 1.827, 9.894], [9.098, 3.986, 12.58], [8.358, 6.497, 8.101], [4.276, 8.947, 11.061], [1.29, 1.681, 17.342], [1.684, 0.395, 11.349], [4.256, 7.725, 7.648], [8.825, 6.67, 9.636], [0.691, 5.501, 12.189], [6.817, 6.023, 8.025], [9.686, 10.456, 16.179], [0.808, 5.691, 14.847], [8.674, 9.262, 10.31], [5.852, 0.507, 9.38], [9.848, 2.943, 7.824], [9.446, 10.3, 8.062], [6.506, 7.384, 13.957], [4.066, 5.213, 5.645], [0.861, 1.61, 10.784], [5.896, 3.523, 7.677], [5.955, 1.586, 5.752], [10.474, 4.151, 5.534], [6.244, 3.152, 6.131], [1.408, 8.662, 7.885], [2.59, 8.597, 5.644], [10.284, 9.016, 5.922], [8.441, 7.936, 7.421], [5.713, 2.843, 10.967], [9.845, 1.147, 10.372], [6.064, 0.06, 6.365], [7.864, 3.404, 5.945], [1.165, 8.214, 6.351], [2.559, 4.74, 5.197], [1.379, 4.453, 7.701], [7.43, 0.837, 9.431], [3.854, 9.537, 12.54], [1.242, 4.994, 6.149], [0.971, 6.608, 6.18], [2.489, 6.594, 9.235], [6.325, 1.254, 13.55], [8.892, 0.17, 9.536], [5.452, 9.798, 10.363], [6.606, 3.98, 10.136], [9.262, 3.897, 6.609], [3.867, 6.323, 8.438], [2.97, 8.934, 10.1], [5.434, 0.229, 7.865], [4.122, 8.143, 6.05], [0.506, 8.018, 10.31], [6.134, 4.733, 8.739], [9.126, 5.378, 7.251], [7.634, 10.082, 6.208], [3.843, 5.244, 7.244], [4.865, 8.456, 17.663], [5.581, 7.754, 21.986], [5.579, 10.477, 21.792], [8.716, 2.526, 19.587], [9.08, 7.753, 21.984], [7.332, 5.267, 23.747], [8.7, 3.359, 14.4], [9.111, 6.512, 17.807], [9.083, 10.476, 21.793], [0.33, 2.826, 23.797], [9.08, 3.974, 23.374], [9.331, 5.584, 19.679], [0.011, 0.252, 18.307], [3.829, 5.268, 23.747], [9.078, 2.502, 21.984], [9.564, 6.089, 15.925], [3.829, 8.076, 23.799], [7.33, 2.826, 23.803], [7.674, 8.017, 18.509], [7.135, 1.362, 20.148], [4.822, 1.533, 14.072], [9.082, 9.223, 23.376], [0.331, 8.075, 23.799], [0.331, 0.018, 23.75], [3.12, 7.238, 17.719], [1.056, 3.279, 16.241], [4.156, 9.114, 15.858], [0.003, 1.361, 19.987], [7.532, 6.685, 20.124], [6.196, 9.013, 19.302], [2.878, 3.2, 15.402], [0.329, 5.268, 23.747], [2.081, 3.973, 23.374], [8.344, 8.661, 13.579], [4.474, 4.231, 18.599], [5.016, 5.811, 15.589], [7.33, 0.016, 23.75], [9.041, 7.565, 12.125], [4.392, 3.554, 11.632], [9.082, 5.227, 21.79], [6.875, 8.737, 16.725], [2.081, 10.476, 21.792], [5.581, 5.228, 21.791], [5.581, 2.502, 21.987], [7.542, 4.227, 19.496], [5.581, 3.974, 23.374], [7.33, 6.638, 22.274], [0.482, 6.702, 20.094], [7.367, 1.927, 14.61], [10.221, 3.912, 19.374], [2.081, 2.502, 21.985], [9.739, 10.13, 13.537], [3.83, 2.826, 23.8], [3.83, 1.387, 22.275], [5.371, 0.362, 19.669], [7.331, 8.075, 23.801], [2.079, 5.227, 21.791], [2.081, 9.223, 23.375], [3.869, 1.514, 20.166], [3.909, 6.567, 20.186], [0.329, 6.638, 22.273], [5.581, 9.224, 23.376], [0.329, 1.387, 22.274], [2.08, 7.754, 21.983], [3.83, 0.017, 23.751], [7.751, 5.286, 15.027], [9.162, 7.751, 15.021], [2.321, 7.877, 19.465], [1.119, 9.212, 18.638], [7.329, 1.388, 22.276], [3.83, 6.638, 22.273], [5.694, 5.39, 19.614], [10.275, 2.078, 14.649], [8.77, 1.754, 17.81], [8.825, 9.609, 18.548], [3.753, 9.352, 19.093], [9.632, 4.049, 16.055], [1.508, 0.12, 14.722], [1.701, 9.645, 12.916], [4.057, 3.509, 13.8], [3.465, 0.871, 16.337], [2.202, 3.39, 19.659], [3.638, 5.331, 17.066], [3.03, 5.371, 13.265], [5.789, 4.853, 13.351], [5.883, 6.699, 18.087], [7.597, 0.223, 17.054], [4.522, 5.635, 11.761], [5.586, 0.571, 17.626], [5.028, 8.854, 14.124], [1.719, 4.63, 17.461]]}, "structure_after_r2SCAN": {"cell_angstrom": [10.5, 10.5, 29.0], "elements": "O Si Si O O O Si O O O O Si O Si Si O Si Si O O O Si Si O O O O O O O O O Si O O O Si Si O O O Si O O O O Si O Si O Si O O O O Si O O Si Si O O Si Si O O Si O Si O O O Hf O O Hf O O Hf O O O Hf Hf Hf O O Hf O O Hf O O Hf O O O Hf O O O O O O Hf Hf O O O O O O O O O O O Hf Hf O O O O O O Hf Hf O O Hf O O Hf Hf Hf O O O O Hf O Hf Hf Hf O O O O O O In In Sr Sr In O O O In In O In O", "tags": "1101111001111010111110111011011110010100000000110000011001111100100100001221221122211221221112221111111221112112122212211121221222112222211112211111111111111111111", "positions_angstrom": [[1.446, 2.359, 9.376], [1.838, 8.121, 9.363], [0.545, 3.571, 8.798], [0.843, 2.802, 11.854], [10.409, 4.398, 10.037], [6.798, 2.194, 12.075], [10.643, 0.766, 14.742], [4.433, 6.752, 5.211], [5.133, 9.379, 5.707], [5.123, 7.59, 11.039], [4.82, 5.476, 9.442], [10.638, 4.252, 11.663], [6.933, 10.401, 13.502], [8.955, 9.348, 6.848], [6.558, 6.088, 14.47], [5.259, 4.156, 5.267], [1.781, 6.278, 13.338], [9.427, 7.896, 10.581], [1.691, 7.832, 13.059], [5.181, 1.969, 9.922], [9.325, 4.256, 12.607], [8.358, 6.497, 8.101], [4.376, 8.995, 10.99], [1.547, 2.139, 17.272], [1.776, 0.416, 11.261], [4.256, 7.725, 7.648], [8.831, 6.71, 9.632], [1.095, 5.468, 12.091], [6.817, 6.023, 8.025], [9.94, 10.863, 16.123], [1.033, 5.871, 14.739], [8.662, 9.308, 10.315], [5.884, 0.634, 9.358], [9.848, 2.943, 7.824], [9.446, 10.3, 8.062], [6.699, 7.662, 13.995], [4.066, 5.213, 5.645], [0.908, 1.617, 10.746], [5.896, 3.523, 7.677], [5.955, 1.586, 5.752], [10.474, 4.151, 5.534], [6.244, 3.152, 6.131], [1.408, 8.662, 7.885], [2.59, 8.597, 5.644], [10.284, 9.016, 5.922], [8.441, 7.936, 7.421], [5.85, 2.97, 11.003], [9.883, 1.154, 10.352], [6.064, 0.06, 6.365], [7.864, 3.404, 5.945], [1.165, 8.214, 6.351], [2.559, 4.74, 5.197], [1.379, 4.453, 7.701], [7.471, 0.92, 9.367], [4.034, 9.489, 12.52], [1.242, 4.994, 6.149], [0.971, 6.608, 6.18], [2.497, 6.614, 9.229], [6.605, 1.523, 13.56], [8.904, 0.203, 9.528], [5.484, 9.962, 10.359], [6.727, 4.065, 10.105], [9.262, 3.897, 6.609], [3.867, 6.323, 8.438], [3.018, 8.955, 10.089], [5.434, 0.229, 7.865], [4.122, 8.143, 6.05], [0.509, 8.071, 10.263], [6.134, 4.733, 8.739], [9.126, 5.378, 7.251], [7.634, 10.082, 6.208], [3.843, 5.244, 7.244], [5.102, 9.008, 17.645], [5.888, 8.319, 21.882], [5.886, 11.042, 21.688], [9.013, 3.055, 19.46], [9.387, 8.318, 21.88], [7.639, 5.833, 23.643], [8.966, 3.652, 14.437], [9.381, 6.983, 17.692], [9.39, 11.042, 21.689], [0.637, 3.392, 23.693], [9.387, 4.54, 23.27], [9.627, 6.118, 19.596], [0.266, 0.736, 18.22], [4.136, 5.833, 23.644], [9.385, 3.068, 21.88], [9.833, 6.422, 15.867], [4.136, 8.641, 23.695], [7.637, 3.391, 23.699], [7.95, 8.519, 18.319], [7.43, 1.909, 20.028], [5.138, 1.851, 14.121], [9.389, 9.789, 23.272], [0.638, 8.641, 23.695], [0.638, 0.584, 23.646], [3.349, 7.788, 17.674], [1.362, 3.728, 16.14], [4.313, 9.482, 15.804], [0.276, 1.908, 19.859], [7.807, 7.242, 19.978], [6.492, 9.508, 19.168], [2.952, 3.311, 15.088], [0.636, 5.834, 23.644], [2.388, 4.539, 23.27], [8.574, 8.929, 13.531], [4.832, 4.71, 18.62], [5.311, 5.642, 15.431], [7.637, 0.582, 23.646], [9.133, 7.659, 12.139], [4.605, 3.711, 11.74], [9.389, 5.793, 21.686], [7.108, 9.249, 16.547], [2.388, 11.042, 21.689], [5.888, 5.793, 21.687], [5.888, 3.068, 21.883], [7.845, 4.769, 19.426], [5.888, 4.54, 23.27], [7.637, 7.204, 22.17], [0.769, 7.263, 19.986], [7.67, 2.167, 14.621], [10.512, 4.47, 19.178], [2.388, 3.067, 21.881], [9.914, 10.435, 13.489], [4.137, 3.392, 23.696], [4.137, 1.953, 22.172], [5.669, 0.89, 19.591], [7.638, 8.641, 23.697], [2.386, 5.793, 21.687], [2.388, 9.789, 23.271], [4.186, 2.06, 20.059], [4.229, 7.144, 20.075], [0.636, 7.203, 22.169], [5.888, 9.789, 23.272], [0.636, 1.953, 22.17], [2.387, 8.319, 21.879], [4.137, 0.583, 23.647], [8.046, 5.608, 14.981], [9.439, 8.085, 14.967], [2.584, 8.424, 19.452], [1.414, 9.737, 18.527], [7.636, 1.953, 22.172], [4.137, 7.204, 22.169], [6.035, 5.917, 19.569], [10.536, 2.409, 14.57], [9.005, 2.254, 17.689], [9.072, 10.097, 18.44], [4.022, 9.908, 19.074], [9.892, 4.395, 16.057], [1.719, 0.368, 14.646], [1.92, 9.799, 12.921], [4.473, 3.924, 13.97], [3.62, 1.229, 16.258], [2.494, 3.839, 19.532], [4.084, 5.935, 17.155], [3.355, 5.757, 13.294], [6.196, 5.159, 13.168], [6.081, 7.174, 17.887], [7.828, 0.736, 16.925], [4.74, 5.794, 11.711], [5.797, 0.994, 17.512], [5.31, 9.203, 14.164], [2.213, 5.042, 17.267]]}, "run_times": ["melt and quench of 2 cells with the learned potential PET-MAD, 64 runs (163 atoms): 2,027 to 4,912 s each on 4 vCPUs (AMD EPYC, Intel Xeon).", "r²SCAN relaxation, 127 runs (163 atoms): 136 to 1,043 s each on 16 vCPUs (AMD EPYC, Intel Xeon).", "HSE06 single point, 4 runs (163 atoms): 420 to 833 s each on 16 vCPUs (AMD EPYC, Intel Xeon)."]}